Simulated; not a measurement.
{"formula": "BaYb2CuO5", "space_group": "Pnma", "property": "a calculation that gave no result", "of": "relaxed structure and ground state", "method": {"name": "optB88-vdW", "program": "VASP 6.6.1", "in_general": "The crystal is relaxed with density functional theory in VASP, a plane-wave PAW code, using optB88-vdW, a nonlocal van der Waals functional, with spin. DFT starts from a learned potential's guess (PET-MAD or PET-OMat) where that lies near the starting structure, and from the starting structure too where the guess goes far. A few collinear magnetic orders are tried wherever a moment survives, and the relaxation keeps the starting symmetry unless such an order lowers it. All this is at 0 K, for perfectly ordered crystals, without zero-point energy, spin–orbit coupling or a Hubbard U. VASP gives the energies, forces and stresses, and our own optimiser moves the atoms and the cell, with the stress corrected for the finite cutoff."}, "notes": ["Its times may leave out other runs that it had begun."], "structure": {"relaxed_in": null, "starting_structure": "a measured one from the Crystallography Open Database", "before_relaxation": {"space_group": "Pnma", "cell": {"a": 12.065, "b": 5.615, "c": 7.057}, "sites": [["Ba", "4c", 0.0952, 0.25, 0.0708], ["Yb", "4c", 0.2116, 0.25, 0.6176], ["Yb", "4c", 0.4262, 0.25, 0.8972], ["Cu", "4c", 0.3406, 0.25, 0.2874], ["O", "4c", 0.3989, 0.25, 0.5847], ["O", "8d", 0.0671, 0.5065, 0.6649], ["O", "8d", 0.2279, 0.0025, 0.3594]]}}, "notes_on_the_results": {"notes": ["It was stopped before it finished."]}, "run_times": {"this_calculation": ["The learned potential PET-MAD, first guess at the structure, which DFT may not use (36 atoms): 11 s on 4 vCPUs (Intel Xeon).", "VASP, optB88-vdW single point (36 atoms, 12 k-points, spin-polarised, light settings): 2.4 h on 32 vCPUs (AMD EPYC).", "The learned potential PET-OMat, finite-difference Hessian to precondition DFT's relaxation (36 atoms): 13 s on 4 vCPUs (AMD EPYC).", "VASP, optB88-vdW relaxation, unfinished (36 atoms, 48 k-points, spin-polarised): 10 h on 32 vCPUs (Intel Xeon).", "Together these used 397 vCPU-hours."]}}